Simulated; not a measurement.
{"formula": "LiIn2PaSe4", "space_group": "P2/m", "property": "Bader charges", "method": {"name": "r²SCAN+rVV10, with Bader's analysis of the density", "program": "our DFT code", "known_error": "In our tests on over 100 crystals, our DFT code's and VASP's mean charges of an element differed by 0.01 e in the median, and by about 0.3 e at most, in perchlorates, where our DFT code's match a calculation with all the electrons."}, "notes": ["A Bader charge is not an oxidation state: in a salt it's usually smaller, and in an alloy it also counts how the atoms share the space.", "Our own script averages the atoms' charges, and gives any maximum of the density on a bond between two like atoms of a non-metal or metalloid to those atoms.", "The values leave out spin–orbit coupling.", "The remaining notes are on the crystal's structure and ground state.", "Few compounds of Pa have been made, so a missing competing phase is likelier than usual.", "The ground state's two gaps alone don't show whether spin–orbit coupling has inverted the bands.", "With spin–orbit coupling a gap in r²SCAN+rVV10 is usually too narrow, unless the bands are inverted, so it needn't be nearer the real one than the gap without."], "caution": "The crystal's structure or ground state is in some doubt; see the notes after the results.", "values": {"mean_charges_e": {"Li": 0.9, "In": 0.64, "Pa": 2.1, "Se": -1.07}, "mean_basin_volumes_Å3": {"Li": 4.1, "In": 27.6, "Pa": 20.2, "Se": 33.5}}, "structure": {"cell": {"a": 6.746, "b": 4.158, "c": 7.951, "beta": 106.82}, "sites": [["Li", "1a", 0, 0, 0], ["In", "1f", 0, 0.5, 0.5], ["In", "1g", 0.5, 0, 0.5], ["Pa", "1e", 0.5, 0.5, 0], ["Se", "2m", 0.2651, 0, 0.7937], ["Se", "2n", 0.2524, 0.5, 0.2107]], "relaxed_in": "r²SCAN+rVV10", "starting_structure": "a calculated one from the Alexandria database"}, "ground_state": {"method": "r²SCAN+rVV10", "program": "our DFT code", "energy_above_hull_meV_per_atom": 94, "magnetic_order": "none"}, "notes_on_the_results": {"notes": ["The remaining notes are on the crystal's structure and ground state.", "In r²SCAN+rVV10, a gap as narrow as this crystal's is often half the real one, or less."]}, "run_times": {"this_property": ["Our DFT code, r²SCAN+rVV10 single point with Bader charges (8 atoms, 180 k-points): 45 s on 4 vCPUs (Intel Xeon)."]}}